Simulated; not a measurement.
{"formula": "ThNF", "space_group": "R-3m", "property": "point defect", "of": {"defect": "N vacancy"}, "method": {"name": "DD-RSH-CAM supercell at one k-point, with the atoms held where r²SCAN left them after a search in PBEsol, and corrected for its size", "program": "VASP 6.6.1, with our DFT code for the band gap and the permittivities, and pydefect 0.10.1 for the correction", "known_error": "Seven anion vacancies' levels were 0.2 eV from measured ones on average."}, "notes": ["Charges from +3 to +1 were calculated, in a supercell of 66 atoms whose images lie 10.6 Å apart. There, at one mean-value k-point, away from Γ, VASP relaxed six defect structures with PBEsol, and then, with r²SCAN, the best at each charge that the defect held. A relaxation stops, often at its first step in the second functional, once it is predicted to gain under 4 meV more in the first or 8 meV in the second, and that gain is counted. One that runs out of steps may have up to 50 meV left. The size correction (after Kumagai and Oba) uses a static permittivity of 16 to 20 by axis.", "The remaining notes are on the crystal's structure and ground state.", "The gap in r²SCAN is typically 20 to 30% too narrow, by our tests."], "caution": "Some of these results are doubtful; see the notes after them.", "structure": {"cell": {"a": 4.008, "c": 20.323}, "sites": [["Th", "6c", 0, 0, 0.2387], ["N", "6c", 0, 0, 0.1223], ["F", "6c", 0, 0, 0.3681]], "relaxed_in": "r²SCAN", "starting_structure": "a calculated one from the Materials Project"}, "values": {"host_band_gap_eV": 3.93, "stable_charges": null, "transition_levels": [{"charges": "+3/+2", "above_valence_band_eV": 1.34, "below_conduction_band_eV": 2.59}, {"charges": "+2/+1", "above_valence_band_eV": null, "below_conduction_band_eV": null}, {"charges": "+1/0", "above_valence_band_eV": null, "below_conduction_band_eV": null}]}, "ground_state": {"method": "r²SCAN", "program": "our DFT code", "energy_above_hull_meV_per_atom": 0, "magnetic_order": "none"}, "notes_on_the_results": {"notes": ["VASP then ran DD-RSH-CAM on three of the defect's structures and on the perfect cell, with the atoms held. Those are the states that were stable in r²SCAN or might become so, and the hybrid hasn't tested any other charge. The valence-band top is the perfect cell's highest level, moved by r²SCAN's step from its k-point to the true top, and the gap of 3.9 eV is DD-RSH-CAM's by our DFT code. These values leave out spin–orbit coupling, which narrows the ground state's gap by 0.02 eV. DD-RSH-CAM's share of exact exchange falls from 100% at short range to 20% at long range, which is the inverse of the crystal's electronic permittivity, and is half way between at 0.3 Å. Where a band edge is made of f levels, DD-RSH-CAM's gap can be far too wide. In our tests of CeO₂ and ThO₂, whose f shells are empty, it is 5.0 and 7.3 eV, where HSE06 gives 3.6 and 6.1.", "The study in r²SCAN has these doubts. A separate search, for the crystal's doping limits, found this defect lower, with a formation energy at the valence-band top of 3.88 eV at a charge of −1, 6.94 eV at −2 and 10.21 eV at −3. So which charges are stable isn't settled, nor is any level or energy that this undercuts. With the Fermi level at the valence-band top, F on N's site and a distant vacancy of F together cost 1.1 eV less, so there this vacancy may turn into such a pair. The hybrid ran only on its structures, so a level beside a charge of +1, 0, −1, −2 and −3 isn't settled here either.", "As the Fermi level rises through the gap, the defect's charge seems to go from +3 to +2, then +1, then 0. (+3/+2) lies 1.34 eV above the valence-band top and 2.59 eV below the conduction-band bottom. (+2/+1) isn't settled, and came out 2.07 eV above the valence-band top and 1.86 eV below the conduction-band bottom. (+1/0) isn't settled: at a charge of 0, its electron might trap itself in so polar a crystal, and no distortion that would trap it was calculated. It isn't known whether the defect can turn negative.", "Counting from the valence-band top, the study from r²SCAN's energies, in HSE06's gap of 3.3 eV, has (+3/+2) at 0.90 eV; (+2/+1) at 1.79 eV; (+1/0) not settled. That puts (+3/+2) 2.38 eV and (+2/+1) 1.49 eV below HSE06's conduction-band bottom.", "At a charge of +3, its 4 nearest Th (at first 2.38 Å away) move about 0.25 Å outwards. At a charge of +2, with one unpaired electron and 84% of the atoms' spin on four Th, its 4 nearest Th (at first 2.38 Å away) move about 0.15 Å outwards. At a charge of +1, its 4 nearest Th (at first 2.38 Å away) move about 0.1 Å outwards.", "Much of the conduction-band bottom lies on Th, whose 5f levels r²SCAN misplaces, so the defect's levels are less sure than usual."]}, "run_times": {"this_property": ["Our DFT code, r²SCAN DFPT permittivity and Born charges with their ground state (6 atoms, 196 k-points, further k-points of its own for the field's response): 18 s on 4 vCPUs (AMD EPYC).", "Our DFT code, RPA@r²SCAN dielectric matrix at one q-point with its ground state (6 atoms, 4 k-points, 846 empty bands, 150 eV screening cutoff): 4 s on 4 vCPUs (AMD EPYC).", "Our DFT code, DD-RSH-CAM single point (6 atoms, 108 k-points): 15 s on 16 vCPUs (Intel Xeon).", "Our DFT code, DD-RSH-CAM's screened stand-in single point with band energies (6 atoms, 108 k-points, bands at 1 k-point): 18 s on 16 vCPUs (Intel Xeon).", "Our DFT code, r²SCAN single point (6 atoms, 108 k-points): 3 s on 4 vCPUs (AMD EPYC).", "Our DFT code, HSE06 single point with band energies (6 atoms, 108 k-points, bands at 1 k-point): 15 s on 16 vCPUs (Intel Xeon).", "Our DFT code, r²SCAN single point with band energies (6 atoms, 196 k-points, bands at 4 k-points): 8 s on 4 vCPUs (Intel Xeon).", "Our DFT code, r²SCAN DFPT Γ-point phonons, permittivity and Born charges with their ground state (6 atoms, 196 k-points, further k-points of its own for the field's response): 20 s on 16 vCPUs (Intel Xeon).", "pydefect, finite-size charge corrections, 12 runs: 1 to 3 s each on 4 vCPUs (AMD EPYC), summing to 25 s.", "Its runs, timed or not, include those on the perfect crystal, and the semilocal search for the defect's structures."]}}